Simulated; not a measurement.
{"formula": "InF4", "space_group": "C2/m", "property": "relaxed structure and formation energy", "method": {"name": "r²SCAN+rVV10", "program": "dft", "known_error": "On layered crystals in our tests, it missed measured formation enthalpies by 0.08 eV per atom and volumes by 1.9% on average; but in 131 F-rich crystals, r²SCAN+rVV10, mostly without a U, made every volume smaller than the measured one, by 6% on average. Its competing phases and elements may have used any of our builds. Put on one zero, their energies agreed within 0.13 meV per atom in nine of ten, but about one magnetic run in fifty ended in another state."}, "notes": ["The hull is built from a list of measured and predicted phases of these elements, in the same method. Most of those were relaxed by a learned potential and then loosely by DFT, which in a few left the potential's cell as it was.", "A label such as F1 counts that element's sites, in the structure's order.", "The formation energy is relative to fcc In and F₂ molecules.", "Our list of phases has no other structure of this formula, so none was compared.", "The gap of a halide in r²SCAN+rVV10 is typically 25 to 35% too narrow, by our tests."], "values": {"formation_energy_eV_per_atom": -2.177, "energy_above_hull_meV_per_atom": 114, "cohesive_energy_eV_per_atom": 3.42, "band_gap_eV": 4.53, "gap_is_direct": false, "least_direct_gap_eV": 4.55, "density_g_per_cm3": 4.06, "volume_Å3_per_atom": 15.62, "magnetic_order": "none", "dimensions_of_bonding": 2, "is_polar": false, "nearest_neighbours_Å": {"F–F": 1.4, "In–F": 2.09}, "neighbours": {"In": "6 F (4 at 2.09 and 2 at 2.10 Å) [InF₆ octahedron, angles 74 to 101°]", "F1": "2 In at 2.10 Å (106° apart)", "F2": "1 F at 1.40 Å", "F3": "2 In at 2.09 Å (105° apart)"}, "shortest_distances_of_other_pairs_Å": {"In–In": 3.32}, "lowest_mixture_of_other_formulas": [{"formula": "InF3", "space_group": "Pnma", "share_of_atoms": 0.8, "formation_energy_eV_per_atom": -2.841, "structure_is_by_analogy": true}, {"formula": "F2", "space_group": "Cmce", "share_of_atoms": 0.2, "formation_energy_eV_per_atom": -0.092, "structure_is_from": "the Materials Project"}], "energy_above_that_mixture_meV_per_atom": 114}, "structure": {"cell": {"a": 5.741, "b": 10.033, "c": 5.496, "beta": 99.31}, "sites": [["In", "4g", 0, 0.1667, 0], ["F", "4i", 0.0824, 0, 0.7996], ["F", "4i", 0.3978, 0, 0.5551], ["F", "8j", 0.1675, 0.2995, 0.7914]], "relaxed_in": "r²SCAN+rVV10", "before_relaxation": {"source": "a calculated one from the Open Quantum Materials Database", "space_group": "C2/m", "cell": {"a": 5.721, "b": 9.819, "c": 4.803, "beta": 104.31}, "sites": [["In", "4g", 0, 0.1692, 0], ["F", "4i", 0.1034, 0, 0.7908], ["F", "4i", 0.4021, 0, 0.5715], ["F", "8j", 0.165, 0.284, 0.7364]]}}, "notes_on_the_results": {"notes": ["DFT reaches this structure both by itself and after a learned potential has taken the relaxation's first steps. No distortion of lower symmetry was looked for, except any that an order of spins or orbitals brings, so the crystal may be unstable against one.", "Through its 6 F, In shares edges with 3 In.", "The strongest bonds, judged by their lengths, form layers and separate F₂ groups, and the shortest contact between those is F–F at 2.42 Å.", "The InF₃ in the mixture lies 9 meV per atom below a measured form, which is in space group R-3c (COD 1535574).", "No moments survive from a start with parallel spins.", "The band gap is indirect, from Γ to a point near k = (0.21, 0, −0.18). At their nearest, the two edges' k-points lie 0.29 Å⁻¹ apart. The least direct gap lies at a point near k = (0.21, 0, −0.18). Here k is in the reciprocal axes of the conventional cell."]}, "run_times": {"relaxation_and_ground_state": ["The learned potential PET-MAD, first guess at the structure, which DFT may not use (10 atoms): 12 s on 4 vCPUs (AMD EPYC).", "r²SCAN+rVV10 single point, 2 runs (10 atoms, spin-polarised): 10 s (80 k-points) and 11 s (60 k-points) on 4 vCPUs (AMD EPYC).", "r²SCAN+rVV10 relaxation, 3 runs (10 atoms): from 7 s (64 k-points, 2 steps) to 19 s (60 k-points, 20 steps) on 16 vCPUs (AMD EPYC), summing to 34 s.", "r²SCAN+rVV10 relaxation, 2 runs (10 atoms): 9 s (36 k-points, 2 steps) and 16 s (48 k-points, 9 steps) on 4 vCPUs (AMD EPYC).", "r²SCAN+rVV10 single point with band energies (10 atoms, 64 k-points, bands at 136 k-points): 7 s on 16 vCPUs (AMD EPYC).", "r²SCAN+rVV10 single point with band energies (10 atoms, 64 k-points, bands at 16 k-points): 8 s on 4 vCPUs (AMD EPYC).", "Together these used 15 vCPU-minutes."]}}